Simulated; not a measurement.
{"formula": "Sr2CuAl7", "space_group": "P-4m2", "property": "Bader charges", "method": {"name": "r²SCAN, with Bader's analysis of the density", "program": "our DFT code", "known_error": "In our tests on over 100 crystals, our DFT code's and VASP's mean charges of an element differed by 0.01 e in the median, and by about 0.3 e at most, in perchlorates, where our DFT code's match a calculation with all the electrons."}, "notes": ["Sites are numbered by element in the order of the structure's list, and are given only where an element's atoms differ by 0.05 e or more.", "A Bader charge is not an oxidation state: in a salt it's usually smaller, and in an alloy it also counts how the atoms share the space.", "Our own script averages the atoms' charges, and gives any maximum of the density on a bond between two like atoms of a non-metal or metalloid to those atoms.", "Electrons between the atoms, as in an electride, count as an atom's unless the density has a maximum there."], "values": {"mean_charges_e": {"Sr": 1.32, "Cu": -0.99, "Al": -0.24}, "charges_of_unlike_sites_e": {"Al1": 0.09, "Al2": -0.09, "Al3": -0.1, "Al4": -0.8, "Al5": 0.03}, "mean_basin_volumes_Å3": {"Sr": 19.3, "Cu": 22.3, "Al": 21.8}}, "structure": {"cell": {"a": 4.338, "c": 11.341}, "sites": [["Sr", "2g", 0, 0.5, 0.2431], ["Cu", "1a", 0, 0, 0], ["Al", "1b", 0.5, 0.5, 0], ["Al", "1c", 0.5, 0.5, 0.5], ["Al", "1d", 0, 0, 0.5], ["Al", "2g", 0, 0.5, 0.6404], ["Al", "2g", 0, 0.5, 0.8747]], "relaxed_in": "r²SCAN", "starting_structure": "a calculated one from the Alexandria database"}, "ground_state": {"method": "r²SCAN", "program": "our DFT code", "energy_above_hull_meV_per_atom": 43, "magnetic_order": "none"}, "run_times": {"this_property": ["Our DFT code, r²SCAN single point with Bader charges (10 atoms, 384 k-points): 27 s on 4 vCPUs (AMD EPYC)."]}}